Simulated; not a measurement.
{"formula": "LiY6Al5", "space_group": "Cmmm", "property": "plasma frequency and Fermi velocity", "method": {"name": "r²SCAN", "program": "The DFT code and BoltzTraP2 26.3.1", "known_error": "In our tests on 28 metals, its plasma frequencies missed the measured ones by 13% in the median and were mostly too high, most of all in the magnets Fe and FeSn, at 1.7 and 2.6 times the measured."}, "notes": ["BoltzTraP2 interpolated the bands from 335 irreducible k-points. The sums over the Fermi surface are at 300 K, without spin–orbit coupling. The plasma frequency is Drude's, unscreened. All electrons are taken to have one mean free path λ, which isn't calculated. Correlations that make electrons heavier are left out."], "structure": {"cell": {"a": 5.129, "b": 15.409, "c": 7.19}, "sites": [["Li", "2a", 0, 0, 0], ["Y", "4l", 0, 0.5, 0.252], ["Y", "8n", 0, 0.1679, 0.2486], ["Al", "2d", 0, 0, 0.5], ["Al", "4i", 0, 0.3397, 0], ["Al", "4j", 0, 0.3338, 0.5]], "relaxed_in": "r²SCAN", "starting_structure": "a calculated one from the Alexandria database"}, "values": {"plasma_frequency_eV": 2.41, "rms_fermi_velocity_1e5_m_per_s": 3.6, "resistivity_times_mean_free_path_1e-16_ohm_m2": 32.9, "lowest_plasma_frequency_eV": 2.34, "highest_plasma_frequency_eV": 2.46, "resistivity_times_mean_free_path_along_best_axis_1e-16_ohm_m2": 32.1, "resistivity_times_mean_free_path_along_worst_axis_1e-16_ohm_m2": 34.2}, "ground_state": {"method": "r²SCAN", "program": "dft", "energy_above_hull_meV_per_atom": 4, "magnetic_order": "none"}, "notes_on_the_results": {"notes": ["The plasma frequency is 2.46 eV along c, 2.43 along b and 2.34 along a, with a root mean square of 2.41. On their own k-mesh, these sums have 0.41 states per eV and atom at the Fermi level.", "The resistivity times λ is 32.1 × 10⁻¹⁶ Ω m² along a, 32.6 along c and 34.2 along b, with a harmonic mean of 32.9."]}, "run_times": {"this_property": ["r²SCAN single point with band energies, 5 runs (12 atoms, 160 k-points): from 10 s (bands at 335 k-points) to 20 s (bands at 320 k-points) on 16 vCPUs (Intel Xeon), summing to 76 s.", "BoltzTraP2, band interpolation and Boltzmann transport, 3 runs (12 atoms, 6 bands): from 3 s (60 irreducible k-points) to 3 s (335 irreducible k-points) on 4 vCPUs (Intel Xeon), summing to 9 s.", "Together these used 21 vCPU-minutes."]}}